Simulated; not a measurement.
{"formula": "Si2BP", "space_group": "I-42d", "property": "Seebeck coefficient against doping and temperature", "of": {"carriers": "holes"}, "method": {"name": "Boltzmann equation at a constant relaxation time, on HSE06's bands with spin–orbit coupling, as our own script fitted them to its levels and r²SCAN's", "program": "The DFT code and BoltzTraP2 26.3.1", "known_error": "In our tests on 16 doped crystals with gaps under 1 eV in r²SCAN, it missed 66 measured coefficients by 20 μV/K in the median, and nine in ten by under 70."}, "notes": ["BoltzTraP2 interpolated the bands from 343 k-points that symmetry leaves distinct, and misses further points near the edges by about 2 meV.", "Each mass is that of one parabolic band with as many holes and the same conductivity or Seebeck coefficient. Those are of the holes alone, and count the undoped crystal's own among them.", "The values without an axis are for grains of all orientations side by side.", "While one sign of carrier conducts, the coefficient depends on how the relaxation time changes with energy, and not on its length. The second set of values has scattering in proportion to the density of states, which in doped crystals missed measurements by more, nearly always falling short, and sometimes had the wrong sign.", "Doping only moves the Fermi level in the static crystal's bands, which is crude at 10²¹ per cm³. Phonon drag and polarons are left out, and whether the crystal can be so doped or so heated isn't calculated."], "caution": "Some of these results are doubtful; see the notes after them.", "values": {"net_doping_per_cm3": [1e+18, 1e+19, 1e+20, 1e+21], "seebeck_coefficient_microvolt_per_K": {"300 K": [485, 291, 129, 43], "600 K": [599, 402, 218, 82], "900 K": [565, 467, 276, 116]}, "seebeck_coefficient_with_scattering_by_density_of_states_microvolt_per_K": {"300 K": [397, 213, 72, 25], "600 K": [515, 320, 146, 50], "900 K": [441, 386, 203, 74]}, "seebeck_coefficient_by_axis_microvolt_per_K": {"a": {"300 K": [489, 295, 130, 42], "600 K": [600, 403, 218, 80], "900 K": [538, 465, 275, 114]}, "c": {"300 K": [475, 283, 127, 47], "600 K": [597, 401, 219, 87], "900 K": [630, 470, 280, 120]}}, "conductivity_over_relaxation_time_1e18_per_ohm_m_s": {"300 K": [0.076, 0.76, 7.1, 63], "600 K": [0.07, 0.7, 6.8, 63], "900 K": [0.076, 0.67, 6.6, 62]}, "conductivity_over_relaxation_time_by_axis_1e18_per_ohm_m_s": {"a": {"300 K": [0.078, 0.78, 7.5, 66], "600 K": [0.074, 0.73, 7.2, 65], "900 K": [0.081, 0.7, 6.9, 64]}, "c": {"300 K": [0.073, 0.71, 6.3, 59], "600 K": [0.064, 0.64, 6.1, 59], "900 K": [0.066, 0.61, 6.0, 58]}}, "undoped_seebeck_coefficient_microvolt_per_K": {"600 K": -48, "900 K": -13}, "undoped_seebeck_coefficient_with_scattering_by_density_of_states_microvolt_per_K": {"600 K": -258, "900 K": -185}, "undoped_seebeck_coefficient_by_axis_microvolt_per_K": {"a": {"600 K": -180, "900 K": -108}, "c": {"600 K": 526, "900 K": 379}}, "undoped_conductivity_over_relaxation_time_1e18_per_ohm_m_s": {"600 K": 0.0009, "900 K": 0.037}, "undoped_conductivity_over_relaxation_time_by_axis_1e18_per_ohm_m_s": {"a": {"600 K": 0.0011, "900 K": 0.045}, "c": {"600 K": 0.0005, "900 K": 0.022}}, "undoped_carriers_of_each_sign_per_cm3": {"600 K": 5900000000000000.0, "900 K": 2.6e+17}, "fermi_level_below_the_valence_band_top_eV": {"300 K": [-0.07, -0.01, 0.08, 0.3], "600 K": [-0.21, -0.09, 0.05, 0.29], "900 K": [-0.37, -0.2, -0.01, 0.27]}, "conductivity_mass_in_electron_masses": {"300 K": [0.37, 0.37, 0.4, 0.44], "600 K": [0.4, 0.4, 0.41, 0.45], "900 K": [0.42, 0.42, 0.43, 0.45]}, "seebeck_mass_in_electron_masses": {"300 K": [0.93, 0.95, 1.1, 1.5], "600 K": [1.1, 1.1, 1.2, 1.4], "900 K": [1.3, 1.3, 1.3, 1.4]}, "highest_power_factor_over_relaxation_time_1e10_W_per_m_K2_s": {"300 K": 14, "600 K": 45, "900 K": 83}, "doping_at_that_power_factor_per_cm3": {"300 K": 4e+20, "600 K": 6e+20, "900 K": 9e+20}, "seebeck_coefficient_at_that_power_factor_microvolt_per_K": {"300 K": 75, "600 K": 111, "900 K": 125}, "with_a_coefficient_of_at_least_100_microvolt_per_K": {"highest_power_factor_over_relaxation_time_1e10_W_per_m_K2_s": {"300 K": 13}, "doping_at_that_power_factor_per_cm3": {"300 K": 2e+20}, "seebeck_coefficient_at_that_power_factor_microvolt_per_K": {"300 K": 101}}, "gap_of_these_bands_eV": 0.93}, "structure": {"cell": {"a": 4.966, "c": 9.861}, "sites": [["Si", "8d", 0.2011, 0.25, 0.125], ["B", "4a", 0, 0, 0], ["P", "4b", 0, 0, 0.5]], "relaxed_in": "r²SCAN", "starting_structure": "a calculated one from the Alexandria database"}, "ground_state": {"method": "r²SCAN", "program": "dft", "energy_above_hull_meV_per_atom": 38, "magnetic_order": "none"}, "notes_on_the_results": {"notes": ["The bands are r²SCAN's, corrected by a fit to HSE06's own levels at 60 k-points. Near the edges the fit misses a point that is left out of it by about 1 meV, on average.", "The bands have a gap of 0.93 eV, against a gap of 0.54 eV in r²SCAN with spin–orbit coupling.", "Within 0.3 eV of their top, the valence bands have maxima at Γ (one valley), at Γ (one valley, 0.02 eV lower) and at Γ (one valley, 0.20 eV lower).", "The undoped crystal's own electrons and holes change the coefficient by 10 μV/K or more up to 10¹⁸ per cm³ at 900 K, and the second set's often at heavier doping and lower temperature too. Those values hang on the gap, and on giving electrons and holes the same relaxation time.", "The undoped values hang on the gap, and the coefficient above all on the assumption that electrons and holes have the same relaxation time. At 600 K they hold only for a perfect crystal, since a real one's defects can outnumber so few carriers. At 300 K the gap is too wide for the sums to give them.", "The highest power factor is sought among the dopings of 10¹⁷ to 10²¹ per cm³ that give the coefficient the carriers' own sign, and leave the Fermi level within 0.5 eV of the gap. At 300 K its coefficient is under 100 μV/K in size, so the carriers' own conduction of heat would leave a poor thermoelectric.", "The remaining notes are on the crystal's structure and ground state.", "At its size, the gap in r²SCAN is typically 20 to 40% too narrow, by our tests, and can be under half the real one."]}, "run_times": {"this_property": ["r²SCAN+SOC single point with band energies, 4 runs (8 atoms, 147 k-points): from 5 s (bands at 19 k-points) to 16 s (bands at 178 k-points) on 16 vCPUs (AMD EPYC), summing to 44 s.", "r²SCAN+SOC single point with band energies (8 atoms, 147 k-points, bands at 12 k-points): 11 s on 4 vCPUs (AMD EPYC).", "Gaussian-process model of a hybrid's correction to the bands, 3 runs: 1 to 2 s each on 4 vCPUs (AMD EPYC), summing to 5 s.", "HSE06+SOC single point with band energies, 2 runs (8 atoms, 75 k-points, light settings): 48 s (bands at 28 k-points) and 59 s (bands at 20 k-points) on 16 vCPUs (AMD EPYC).", "BoltzTraP2, band interpolation and Boltzmann transport (8 atoms, 16 bands, 343 irreducible k-points): 31 s on 4 vCPUs (AMD EPYC).", "BoltzTraP2, band interpolation and search for valleys (8 atoms, 16 bands, 343 irreducible k-points): 24 s on 4 vCPUs (AMD EPYC).", "Together these used 45 vCPU-minutes."]}}